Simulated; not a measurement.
{"formula": "NiInGaO4", "space_group": "Imma", "property": "infrared spectrum", "method": {"name": "r²SCAN+U (U = 2.4 eV on Ni), from the harmonic vibrations at Γ and the Born charges, with those charges from Berry phases, and with the electronic permittivity in HSE06", "program": "dft", "known_error": "In our tests of r²SCAN on 200 measured infrared and Raman lines of 41 crystals, half of the frequencies were within 1.6% and nine in ten within 7%, soft ones worst, but no intensity was compared with a measurement; none of those tests was on a magnet."}, "notes": ["By symmetry, the optical modes are 5Ag + 2B1g + 4B2g + 4B3g, seen in Raman spectra alone; 8B1u + 6B2u + 6B3u, seen in infrared spectra alone; and 4Au, seen in neither.", "Only a few kinds of bond are examined in naming a mode's motion, so it may also stretch others.", "The lines are at their harmonic, transverse frequencies. Stability away from Γ wasn't calculated. Intensities are areas, averaged over directions and for a mole of the formula as it's written. A relative one has the largest as 100, and is null where symmetry forbids the line. Brackets give the direction of the field that is absorbed. Only the main shares of the kinetic energy are given.", "The remaining notes are on the crystal's structure and ground state.", "In our tests on oxides of divalent Mn or Ni, the gap in r²SCAN with a U was mostly too narrow, by up to 1.8 eV.", "r²SCAN+U can choose the wrong magnetic order, or give one to a crystal that really has none."], "caution": "Some of these results are doubtful; see the notes after them.", "values": {"infrared_active_lines": 20, "strongest_line_cm-1": 395, "its_intensity_km_per_mol": 966, "total_intensity_km_per_mol": 4163, "highest_polar_longitudinal_frequency_cm-1": 691, "lines": [{"frequency_cm-1": 105, "symmetry": "B2u (∥ b)", "relative_intensity": 0, "raman_active": false, "kinetic_energy": "In 76%, Ni 16%"}, {"frequency_cm-1": 106, "symmetry": "Au", "relative_intensity": null, "raman_active": false, "kinetic_energy": "In 75%, Ni 17%"}, {"frequency_cm-1": 135, "symmetry": "B3u (∥ a)", "relative_intensity": 0, "raman_active": false, "kinetic_energy": "Ni 64%, In 26%"}, {"frequency_cm-1": 154, "symmetry": "B2u (∥ b)", "relative_intensity": 0, "raman_active": false, "kinetic_energy": "In 51%, Ga 31%"}, {"frequency_cm-1": 170, "symmetry": "B1u (∥ c)", "relative_intensity": 0, "raman_active": false, "kinetic_energy": "In 35%, Ga 31%, Ni 25%"}, {"frequency_cm-1": 181, "symmetry": "B3g", "relative_intensity": null, "raman_active": true, "kinetic_energy": "Ga 78%, O 22%"}, {"frequency_cm-1": 190, "symmetry": "B3u (∥ a)", "relative_intensity": 3, "raman_active": false, "kinetic_energy": "Ni 52%, Ga 33%, O 15%"}, {"frequency_cm-1": 197, "symmetry": "Ag", "relative_intensity": null, "raman_active": true, "kinetic_energy": "Ga 81%, O 19%"}, {"frequency_cm-1": 199, "symmetry": "B1u (∥ c)", "relative_intensity": 2, "raman_active": false, "kinetic_energy": "In 51%, Ni 43%"}, {"frequency_cm-1": 201, "symmetry": "Au", "relative_intensity": null, "raman_active": false, "kinetic_energy": "Ni 81%, In 18%"}, {"frequency_cm-1": 208, "symmetry": "B2g", "relative_intensity": null, "raman_active": true, "kinetic_energy": "Ga 81%, O 19%"}, {"frequency_cm-1": 287, "symmetry": "B1g", "relative_intensity": null, "raman_active": true, "kinetic_energy": "O 100%"}, {"frequency_cm-1": 290, "symmetry": "B2u (∥ b)", "relative_intensity": 7, "raman_active": false, "kinetic_energy": "Ni 56%, Ga 25%"}, {"frequency_cm-1": 297, "symmetry": "B1u (∥ c)", "relative_intensity": 2, "raman_active": false, "kinetic_energy": "Ni 52%, Ga 26%, In 19%"}, {"frequency_cm-1": 300, "symmetry": "B3u (∥ a)", "relative_intensity": 11, "raman_active": false, "kinetic_energy": "In 28%, Ni 27%, Ga 26%"}, {"frequency_cm-1": 319, "symmetry": "B1u (∥ c)", "relative_intensity": 0, "raman_active": false, "kinetic_energy": "Ni 47%, In 43%"}, {"frequency_cm-1": 325, "symmetry": "B2g", "relative_intensity": null, "raman_active": true, "kinetic_energy": "O 93%"}, {"frequency_cm-1": 341, "symmetry": "Ag", "relative_intensity": null, "raman_active": true, "kinetic_energy": "O 96%"}, {"frequency_cm-1": 347, "symmetry": "B3u (∥ a)", "relative_intensity": 56, "raman_active": false, "kinetic_energy": "O 57%, Ni 30%"}, {"frequency_cm-1": 352, "symmetry": "B3g", "relative_intensity": null, "raman_active": true, "kinetic_energy": "O 96%"}, {"frequency_cm-1": 372, "symmetry": "B1g", "relative_intensity": null, "raman_active": true, "kinetic_energy": "O 100%"}, {"frequency_cm-1": 380, "symmetry": "B1u (∥ c)", "relative_intensity": 80, "raman_active": false, "kinetic_energy": "O 75%"}, {"frequency_cm-1": 380, "symmetry": "Au", "relative_intensity": null, "raman_active": false, "kinetic_energy": "O 96%"}, {"frequency_cm-1": 393, "symmetry": "B3u (∥ a)", "relative_intensity": 4, "raman_active": false, "kinetic_energy": "O 88%"}, {"frequency_cm-1": 395, "symmetry": "B2u (∥ b)", "relative_intensity": 100, "raman_active": false, "kinetic_energy": "O 73%"}, {"frequency_cm-1": 437, "symmetry": "B2u (∥ b)", "relative_intensity": 10, "raman_active": false, "kinetic_energy": "O 91%"}, {"frequency_cm-1": 455, "symmetry": "B2g", "relative_intensity": null, "raman_active": true, "kinetic_energy": "O 94%"}, {"frequency_cm-1": 465, "symmetry": "B3g", "relative_intensity": null, "raman_active": true, "kinetic_energy": "O 84%, Ga 16%", "motion": "stretches Ga–O"}, {"frequency_cm-1": 471, "symmetry": "Ag", "relative_intensity": null, "raman_active": true, "kinetic_energy": "O 90%"}, {"frequency_cm-1": 472, "symmetry": "B1u (∥ c)", "relative_intensity": 5, "raman_active": false, "kinetic_energy": "O 95%"}, {"frequency_cm-1": 501, "symmetry": "Au", "relative_intensity": null, "raman_active": false, "kinetic_energy": "O 96%"}, {"frequency_cm-1": 558, "symmetry": "Ag", "relative_intensity": null, "raman_active": true, "kinetic_energy": "O 96%", "motion": "stretches Ga–O"}, {"frequency_cm-1": 560, "symmetry": "B2u (∥ b)", "relative_intensity": 31, "raman_active": false, "kinetic_energy": "O 91%", "motion": "stretches Ga–O"}, {"frequency_cm-1": 562, "symmetry": "B1u (∥ c)", "relative_intensity": 52, "raman_active": false, "kinetic_energy": "O 92%", "motion": "stretches Ga–O"}, {"frequency_cm-1": 565, "symmetry": "B2g", "relative_intensity": null, "raman_active": true, "kinetic_energy": "O 94%", "motion": "stretches Ga–O"}, {"frequency_cm-1": 570, "symmetry": "B3u (∥ a)", "relative_intensity": 66, "raman_active": false, "kinetic_energy": "O 90%", "motion": "stretches Ga–O"}, {"frequency_cm-1": 591, "symmetry": "B3g", "relative_intensity": null, "raman_active": true, "kinetic_energy": "O 98%"}, {"frequency_cm-1": 672, "symmetry": "B1u (∥ c)", "relative_intensity": 1, "raman_active": false, "kinetic_energy": "O 98%", "motion": "stretches Ga–O"}, {"frequency_cm-1": 695, "symmetry": "Ag", "relative_intensity": null, "raman_active": true, "kinetic_energy": "O 100%", "motion": "stretches Ga–O"}]}, "structure": {"cell": {"a": 5.998, "b": 6.157, "c": 8.508}, "sites": [["Ni", "4c", 0.25, 0.25, 0.25], ["In", "4a", 0, 0, 0], ["Ga", "4e", 0, 0.25, 0.6275], ["O", "8h", 0, 0.0074, 0.2524], ["O", "8i", 0.2499, 0.25, 0.4945]], "relaxed_in": "r²SCAN+U (U = 2.4 eV on Ni)", "starting_structure": "a calculated one from the Alexandria database"}, "ground_state": {"method": "r²SCAN+U", "program": "dft", "energy_above_hull_meV_per_atom": 43, "magnetic_order": "antiferromagnetic"}, "notes_on_the_results": {"notes": ["Those differ slightly, which adds to the error of any difference between the runs, and can by itself fail a check.", "The field's k-mesh was a little too coarse. So HSE06's response is corrected by half of the change that PBEsol+U shows from that mesh to a converged one, since HSE06's electronic permittivity changed by about that share in our tests. Uncorrected, the mean electronic permittivity is 4.00. In our tests HSE06's electronic permittivity was 5% below the measured one in MnO, and 7 to 25% below PBEsol+U's in four oxides.", "The Born charges, as means over directions and each element's atoms, are 2.03 for Ni, 3.22 for In, 3.09 for Ga and −2.08 for O. A line's dipole needn't follow from the mean Born charges, since their principal values run from −2.67 to −1.74 for O."]}, "run_times": {"this_property": ["r²SCAN+U finite-difference Γ-point phonons with their ground state (28 atoms, 72 k-points, spin-polarised): 7.9 min on 16 vCPUs (Intel Xeon).", "r²SCAN+U single point with Berry-phase polarisation, 16 runs (28 atoms, 100 k-points, spin-polarised): 20 s to 3.1 min each on 16 vCPUs (Intel Xeon), summing to 18 min.", "HSE06 single point (28 atoms, 18 k-points, spin-polarised): 2.1 min on 16 vCPUs (Intel Xeon).", "HSE06 DFPT permittivity and Born charges with their ground state (28 atoms, 18 k-points, spin-polarised): 25 min on 32 vCPUs (Intel Xeon).", "PBEsol+U single point (28 atoms, 36 k-points, spin-polarised): 41 s on 4 vCPUs (Intel Xeon).", "PBEsol+U single point (28 atoms, 144 k-points, spin-polarised): 24 s on 16 vCPUs (Intel Xeon).", "PBEsol+U single point with band energies, 2 runs (28 atoms, 144 k-points, spin-polarised): 15 s (bands at 4 k-points) and 39 s (bands at 72 k-points) on 16 vCPUs (Intel Xeon).", "PBEsol+U DFPT permittivity and Born charges with their ground state (28 atoms, 18 k-points, spin-polarised): 3.0 min on 16 vCPUs (Intel Xeon).", "PBEsol+U DFPT permittivity and Born charges with their ground state (28 atoms, 72 k-points, further k-points of its own for the field's response, spin-polarised): 2.0 min on 16 vCPUs (Intel Xeon).", "Together these used 23 vCPU-hours."]}}